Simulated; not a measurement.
{"formula": "SrAgZnSi2", "space_group": "I-4m2", "property": "orbital make-up of the electronic states", "method": {"name": "r²SCAN, with Löwdin's projections of the states", "program": "our DFT code", "known_error": "In our tests on 61 crystals, our DFT code and VASP agreed within 0.05 eV on a centre and 1 point on a share nine times in ten, but another choice of orbitals often changes a share by 10 to 60% of itself, and typically moves a centre by 0.1 eV, or by 0.3 for an early metal's d and 0.7 for a metal's p."}, "notes": ["Our DFT code projects the states on free atoms' orbitals, made orthogonal by Löwdin's method, and our own script averages over energy, so counts and shares are approximate.", "A shell's centre is the mean energy of the middle 80% of its filled states, over all its element's atoms, and its marks are the means around their 10% and 90% points. Its count includes its share of the bonds, so a formally empty shell has one too.", "In our tests against measurement (in arXiv:1505.05245 and arXiv:2007.11150), r²SCAN put the d states of Zn and Cd 1.6 to 3.2 eV too high.", "Energies are from the Fermi level, and states are counted down to −12 eV, or −17 for Zn 3d and Si 3p. A shell may have gaps between its marks, so its centre is a mean and needn't be a level. Weight in a distant band can pull a mark far out, and the centre too.", "Densities of states are of both spins, and are converged to about 5%, except beside narrow peaks and in dips. Those at the Fermi level are averaged over about 0.1 eV, so beside a steep edge they take in its tail.", "The rest of the states lies in shells that aren't named, such as most elements' outer s, or in no orbital, as between the atoms. Most metals' empty p shells aren't projected on, so their neighbours' counts and shares take in part of that weight.", "The empty d shell of Sr is projected on for the shares, and not for the counts.", "The d shell of Sr is wide enough to take in part of the neighbours' states, so its weight at the Fermi level can be too high."], "values": {"filled_shells": {"Ag 4d": {"electrons_per_atom": 9.8, "centre_eV": -5.56, "lower_mark_eV": -6.4, "upper_mark_eV": -4.1}, "Zn 3d": {"electrons_per_atom": 10.0, "centre_eV": -7.69, "lower_mark_eV": -8.0, "upper_mark_eV": -7.3}, "Si 3p": {"electrons_per_atom": 3.7, "centre_eV": -3.01, "lower_mark_eV": -6.8, "upper_mark_eV": -0.8}}, "states_at_the_fermi_level_per_eV_per_atom": 0.22, "mean_states_per_eV_per_atom_in_ranges_from_the_fermi_level": {"−1.5 to 0 eV": 0.32, "−0.3 to 0 eV": 0.23, "0 to 0.3 eV": 0.21, "0 to 1.5 eV": 0.22}, "shares_at_the_fermi_level_percent": {"Si 3p": 55, "Sr 4d": 22, "Ag 4d": 6, "Zn 3d": 1, "the rest": 17}, "states_at_the_fermi_level_per_eV_per_atom_of_its_element": {"Sr 4d": 0.24, "Ag 4d": 0.063, "Zn 3d": 0.01, "Si 3p": 0.3}}, "structure": {"cell": {"a": 4.313, "c": 10.517}, "sites": [["Sr", "2a", 0, 0, 0], ["Ag", "2c", 0, 0.5, 0.25], ["Zn", "2d", 0, 0.5, 0.75], ["Si", "4e", 0, 0, 0.3872]], "relaxed_in": "r²SCAN", "starting_structure": "a calculated one from the Open Quantum Materials Database"}, "ground_state": {"method": "r²SCAN", "program": "our DFT code", "energy_above_hull_meV_per_atom": 0, "magnetic_order": "none"}, "notes_on_the_results": {"notes": ["Within 1.5 eV of the Fermi level the density of states, per eV and atom and averaged over about 0.1 eV, is highest (0.59) at the lower end of that range. Within 1.5 eV of the Fermi level it is lowest (0.14) at +0.70 eV."]}, "run_times": {"this_property": ["Our DFT code, r²SCAN single point with density of states, 2 runs (5 atoms, 9×9×9 k-mesh, 17×17×17 k-mesh for the density of states): 46 to 52 s each on 4 vCPUs (AMD EPYC).", "Of these, the runs added for the analysis of the shells (methods run: r²SCAN) used 3.1 vCPU-minutes.", "Of these, the runs added for the analysis of the Fermi level (methods run: r²SCAN) used 3.5 vCPU-minutes.", "A calculation may also rest on runs that weren't added for it."]}}